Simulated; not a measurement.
{"formula": "Li5NpN4", "space_group": "Immm", "property": "refractive index and optical absorption", "method": {"name": "r²SCAN with spin–orbit coupling, by independent particles, with the shift that would give HSE06's gap without the coupling, and without excitons, local fields or phonons", "program": "dft", "known_error": "In our tests it missed 15 measured gaps of compounds of Tl, Pb or Bi by 0.4 eV on average, mostly too low, and eight refractive indices were 4% too high."}, "notes": ["Each transition is smeared by 0.1 eV, which limits how well an onset is placed.", "The remaining notes are on the crystal's structure and ground state.", "The ground state's two gaps alone don't show whether spin–orbit coupling has inverted the bands.", "With spin–orbit coupling a gap in r²SCAN is usually too narrow, unless the bands are inverted, so it needn't be nearer the real one than the gap without."], "caution": "Some of these results are doubtful; see the notes after them.", "structure": {"cell": {"a": 3.412, "b": 5.699, "c": 10.999}, "sites": [["Li", "2a", 0, 0, 0], ["Li", "8l", 0, 0.2275, 0.3207], ["Np", "2d", 0.5, 0, 0.5], ["N", "4h", 0, 0.2349, 0.5], ["N", "4j", 0.5, 0, 0.3169]], "relaxed_in": "r²SCAN", "starting_structure": "a calculated one from the Alexandria database"}, "values": {"refractive_index_at_long_wavelengths": 2.64, "electronic_permittivity": 6.96, "refractive_index_at_589_nm": 3.33, "refractive_index_at_589_nm_by_polarisation": {"along a": 4.05, "along b": 2.88, "along c": 2.92}, "birefringence_at_long_wavelengths": 0.593, "birefringence_at_589_nm": 1.165, "abbe_number": null, "onset_of_direct_absorption_at_1_per_μm_eV": 1.8, "onset_above_band_gap_eV": 0.1, "onset_of_direct_absorption_at_10_per_μm_eV": 2.06, "direct_absorption_at_589_nm_per_μm": 13, "efficiency_of_an_ideal_solar_cell_0.5_μm_thick_by_direct_absorption_percent": 25.1}, "ground_state": {"method": "r²SCAN", "program": "dft", "energy_above_hull_meV_per_atom": 69, "magnetic_order": "none"}, "notes_on_the_results": {"notes": ["Every transition is moved up by 1.19 eV, which without the coupling would make the least direct gap 1.95 eV, as in HSE06. The coupling narrows r²SCAN's least direct gap by 0.15 eV, to 0.61 eV, which the shift makes 1.80 eV. It narrows r²SCAN's band gap by 0.12 eV, and the same change turns the 1.82 eV in HSE06 into 1.70 eV.", "The absorption at 589 nm is rough: near that height above the edge, a sum on this k-mesh without the coupling is up to 120% off the converged absorption. The absorption that is given below without the coupling is the converged one.", "The polarisations' onsets lie close together: their spread, from where one reaches 1 per μm to where all do, is 0.06 eV.", "Up to 9 eV, the mean ε₂, smoothed by 0.1 eV, has 5 peaks, of which the lowest in energy and the most prominent are 4.9 at 2.3 eV, 4.7 at 3.3 eV, 5.1 at 4.2 eV and 10 at 7.2 eV.", "Light of 589 nm lies above the direct gap, so the index there is the real part of a complex one, which we haven't tested and which can change fast with the wavelength. The mean index doesn't rise from 656 nm to 486, where it is 3.21 and 2.73, so it has no Abbe number.", "Sunlight (AM1.5G) offers 22.4 mA/cm² above the band gap of 1.70 eV, of which a film 500 nm thick on a mirror, with no reflection at its front, absorbs 19.5 by direct transitions. With only the radiative loss of a perfect absorber with that gap, a film's efficiency would be 25.1%. That is as uncertain as the absorption near the edge.", "Without the coupling, by the same functional and shift, absorption would reach 1 per μm at 2.10 eV, which is 0.28 eV above its band gap of 1.82 eV; at 589 nm the absorption would be 0.58 per μm and the index 3.14; a film's efficiency would be 18.5%.", "With an empty 5f shell, the real absorption can begin far under HSE06's gap. UO₃'s begins about 1 eV under it (Wei et al., Chem. Sci. 16, 6744, 2025), and uranyl salts absorb from 2.5 eV (Skrodzki et al., Sci. Rep. 8, 11629, 2018), though our HSE06 gives UO₂F₂ a gap of 5.0 eV. The shift exceeds the unshifted direct gap with the coupling, so the strength of the absorption near the edge is uncertain. r²SCAN misplaces the f levels of Np, so the transitions from or to them are unreliable.", "HSE06's own gap with the coupling is 1.50 eV, where this spectrum takes 1.70.", "The remaining notes are on the crystal's structure and ground state.", "At its size, the gap in r²SCAN is typically 20 to 40% too narrow, by our tests, and can be under half the real one."]}, "run_times": {"this_property": ["r²SCAN single point (10 atoms, 96 k-points): 3 s on 4 vCPUs (AMD EPYC).", "HSE06 single point with band energies (10 atoms, 135 k-points, bands at 6 k-points): 65 s on 16 vCPUs (Intel Xeon).", "r²SCAN+SOC single point with band energies (10 atoms, 135 k-points, with a search for the band edges over many further k-points): 21 s on 16 vCPUs (AMD EPYC).", "r²SCAN+SOC ground state and band symmetries (10 atoms, 8×8×8 k-mesh): 33 s on 16 vCPUs (Intel Xeon).", "r²SCAN+SOC single point with independent-particle optics (10 atoms, 300 k-points, 19,200-point k-mesh for the optics, 76 empty bands): 29 min on 32 vCPUs (Intel Xeon).", "r²SCAN single point with independent-particle optics (10 atoms, 300 k-points, 19,200-point k-mesh for the optics, 38 empty bands): 3.4 min on 16 vCPUs (Intel Xeon).", "r²SCAN single point with independent-particle optics (10 atoms, 288 k-points, 38 empty bands, k·p interpolation between the k-points): 7.8 min on 4 vCPUs (Intel Xeon).", "Together these used 17 vCPU-hours."]}}